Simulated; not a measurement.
{"formula": "Ca4DyO(BO3)3", "space_group": "Cm", "property": "Pockels effect", "method": {"name": "r²SCAN perturbation theory for χ⁽²⁾, the Raman tensors, the Born charges and the vibrations at Γ, in a clamped cell at 0 K and at low optical frequency", "program": "Our DFT code, with our own scripts for combining those by Veithen, Gonze and Ghosez's formula", "known_error": "In our tests on ten bulk crystals with gaps over 1.5 eV in r²SCAN, a main entry was typically 16% from the measured one and 0.6 to 1.3 times it, but three or four times off against films of AlN and GaN, and other entries were rougher."}, "notes": ["r is in Voigt's notation, with x along a, y along b and z normal to both. Symmetry gives the entries that aren't listed, and all change sign in the inverted crystal.", "Each largest value is over all polarisations of the light and directions of the field. The field's sense, which isn't given, is the one that makes r positive, and its parts' signs follow that.", "A field E changes the refractive index n by −n³rE/2.", "The electrons' and the ions' parts are given for the six largest entries only.", "The tests that give the known error had no compound of Dy.", "The remaining notes are on the crystal's structure and ground state.", "Dy is calculated as trivalent, with its 4f electrons held in the core, so their moment and levels are left out. Its PAW file is pslibrary's, regenerated with an added f projector that was set by agreement with VASP.", "The gap in r²SCAN is usually too narrow, but the 4f levels that are left out, above all Pr's and Tb's, can really lie inside a wide gap, and make the real one narrower still."], "values": {"largest_r_pm_per_V": 2.17, "largest_n3r_pm_per_V": 11.6, "largest_n3r_over_the_permittivity_along_the_field_pm_per_V": 1.1, "of_the_largest_r": {"light_polarised": "at θ = 40° from z and φ = 0° from x", "field": "at θ = 40° from z and φ = 0° from x", "electrons_part_pm_per_V": 0.87, "ions_part_pm_per_V": 1.3, "clamped_permittivity_along_the_field": 10.7, "vibrations_that_give_most": [{"frequency_cm-1": 112, "part_pm_per_V": 0.43, "kinetic_energy": "58% on Ca and 32% on O"}, {"frequency_cm-1": 386, "part_pm_per_V": 0.37, "kinetic_energy": "97% on O"}, {"frequency_cm-1": 253, "part_pm_per_V": 0.27, "kinetic_energy": "73% on O, 14% on Ca and 11% on B"}]}, "r_pm_per_V": {"r62": -1.44, "r33": 1.04, "r21": -1.02, "r42": -1.02, "r31": 0.99, "r11": 0.93, "r53": 0.77, "r13": 0.73, "r23": -0.66, "r51": 0.43}, "electrons_parts_pm_per_V": {"r62": -0.76, "r33": 0.29, "r21": -0.77, "r42": -0.49, "r31": 0.4, "r11": 0.27}, "ions_parts_pm_per_V": {"r62": -0.68, "r33": 0.76, "r21": -0.25, "r42": -0.53, "r31": 0.58, "r11": 0.66}, "refractive_indices_for_light_polarised": {"at θ = 27° from z and φ = 180° from x": 1.718, "along b": 1.748, "at θ = 63° from z and φ = 0° from x": 1.755}}, "structure": {"cell": {"a": 8.057, "b": 15.962, "c": 3.525, "beta": 101.24}, "sites": [["Ca", "4b", 0, 0.112, 0], ["Ca", "4b", 0.1206, 0.317, 0.3254], ["Dy", "2a", 0.3612, 0, 0.6748], ["B", "2a", 0.7315, 0, 0.372], ["B", "4b", 0.3085, 0.1937, 0.754], ["O", "2a", 0.1896, 0, 0.0958], ["O", "2a", 0.557, 0, 0.2755], ["O", "4b", 0.1498, 0.1727, 0.5572], ["O", "4b", 0.318, 0.4253, 0.4201], ["O", "4b", 0.3304, 0.2681, 0.9526], ["O", "4b", 0.4445, 0.1407, 0.7485]], "relaxed_in": "r²SCAN", "starting_structure": "a calculated one from the Open Quantum Materials Database"}, "ground_state": {"method": "r²SCAN", "program": "our DFT code", "energy_above_hull_meV_per_atom": 3, "magnetic_order_without_4f_moments": "none"}, "notes_on_the_results": {"notes": ["The electrons' response keeps r²SCAN's own gap, which is about 5.1 eV on its k-mesh, though a mesh can miss the band edges. The cell is clamped, as above its acoustic resonances, so the part that a piezoelectric strain adds is left out.", "The product n³r is largest for about the same light and field as r.", "The ratio of n³r to the clamped permittivity along the field is largest for about the same light and field as r."]}, "run_times": {"this_property": ["Our DFT code, r²SCAN DFPT Raman tensors and χ⁽²⁾ with their ground state (18 atoms, 20 k-points, 24-point k-mesh for the field's response in a reduced basis): 7.3 min on 16 vCPUs (AMD EPYC).", "Our DFT code, r²SCAN DFPT Γ-point phonons, permittivity and Born charges with their ground state (18 atoms, 48 k-points): 8.5 min on 16 vCPUs (AMD EPYC).", "Together these used 4.2 vCPU-hours."]}}